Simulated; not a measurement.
{"film": "amorphous In–Ga–Zn oxide (In:Ga:Zn = 5:1:3)", "defect": "one or two trapped holes", "series": "Trapped holes in amorphous In–Ga–Zn oxide (In:Ga:Zn = 5:1:3), from site to site", "method": "Plane-wave PAW DFT in our DFT code, at the one k-point (¼, ¼, ¼) and at the film's own fixed lattice. r²SCAN found the structures, with the middle of a smooth cutoff at 330 eV in the searches and then at 540 eV. HSE06, DD-PBE0 and HISS are single points at those structures, at 510 eV. DD-PBE0 has 1/ε∞ = 0.255 of exact exchange, by the film's calculated ε∞, and HISS is a double range-separated hybrid. An even number of electrons was relaxed without spin, and then tested for a lower magnetic state in r²SCAN, but not in the hybrids. \"HSE06, relaxed\" is no single point, but has each structure converged again in HSE06. At each charge DFT relaxed starting structures about the site. Where a first round of those gave a form of the wanted sort, with an even number of electrons, a learned potential proposed more. The lowest form of that sort was taken, which needn't be the lowest in the cell. Where hops were searched, it then settled, step by step, into any lower minimum that it reaches with its charge kept, either over less than 0.2 eV or, if that minimum is no hop away, by a way no higher than its lowest hop. The film wasn't annealed about it. No atom comes or goes, and charge 0 is the perfect film. At +2 two O are bonded, as a peroxide. The first starts lay within about 3.5 Å of the chosen O, and were followed wherever they relaxed to. At +1 one hole is trapped, within 4.2 Å of the chosen O, and may lie on other atoms. A single hole counts as trapped if two atoms have at least 0.45 of its spin in r²SCAN, by Hirshfeld's moments. r²SCAN tends to spread a hole, and to distort the film too little about it. It may find none where a hybrid would, and the hybrids' single points may bind one too weakly. That, or a missed form, would make the correlation energy U too low. So a hole was also relaxed in HSE06 directly, with the metals pushed back from one O near the defect, and the spin set there. It began from r²SCAN's lowest minimum, or from the form with no hole, and r²SCAN's starts may include its result. In \"HSE06, relaxed\", levels and comparisons between sites take the lower of the two forms, unless that hole went over 4.2 Å away. Where it's over 0.1 eV the lower, those comparisons leave out the other methods' values that involve this charge, as a film's means always do. They leave out those values in every method where HSE06's hole didn't stay at the defect, and r²SCAN's lies over 0.2 eV above one that spread or went elsewhere. A formation energy has the Fermi level at the same method's conduction edge and has Kumagai and Oba's correction for a charge's images. A level (q/q′) is the Fermi level at which those charges' lowest forms tie. Unless they say otherwise, levels are counted from the same method's conduction edge in the perfect cell, with its atoms at rest, so a positive one is in the band. The valence edge is that cell's highest filled level, and a level under it means that the holes would rather be in the band. Two charges' forms may lie at different places, and what is calculated from both then includes the energy of that move. The edges are from a 2×2×2 mesh through Γ. Electrons that spread over more than a quarter of the atoms are the band's, and give no value. Atoms' charges and spins, lengths and harmonic wavenumbers are r²SCAN's, the last with all but the defect's own atoms held. A free energy adds the ideal gases, those atoms' modes and an O₂'s spin states, less the chosen O's three modes for each O of the film that those atoms include or replace, and no other change in the film's vibrations or edges. To see whether the glass itself had relaxed, each of r²SCAN's forms was undone and relaxed, which can miss a gain. A form one hop away wasn't, and may include one. It's the end of a hop that was recorded, and others may end lower. In, Ga and Zn count as bonded to O, F or N within 2.65, 2.35 and 2.5 Å, and to Cl within 0.35 more. Two anions are bonded within 2.1 Å, or 2.3 with Cl. A metal's count of O leaves out an added O₂. Its bond to O is broken or made if it passes that length by 0.15 Å on both sides. Coordinates are in Å from the middle of the defect's anions, or from the O that has most of a lone hole, as are a form's distances to the chosen site and to other forms. The film's change leaves out any atom that is added or taken out, with its bonds.", "film's_making": "The film is modelled by 6 cubic, periodic and stoichiometric cells of 168 atoms, with no surface and no hydrogen of their own. A learned potential cooled each from a melt, at 10 K/ps from 1,900 to 700 K, at no pressure. 2 more of this film's cells were dropped for beginning to crystallise. r²SCAN relaxed the cells to zero pressure, though a cube keeps a shear stress of about 1 GPa, and aged them: it put a vacancy (neutral, and +2) or a proton at each O, or a hydride beside each metal atom, relaxed, undid that and relaxed again, and kept any form that was over 0.04 eV lower with no O–O or metal–metal bond. A wider search can still find lower ones. A sputtered or ALD film isn't made so, and its structure may differ.", "known_errors": "At 30 sites of ten such defects in three compositions, r²SCAN's search was repeated with up to twice the starts and other random shakes. Of their 55 forms, 51 kept their energy within 0.05 eV. The other four differed by 0.3 to 0.5 eV (20 to 35% of r²SCAN's mean gap), two each way, so a search can miss a lower form. In cells four times as large, relaxed again in r²SCAN at the lower cutoff and with no new search, 55 formation energies moved by 0.13 eV, and 39 levels by 0.12 (root mean squares; both about 9% of that gap). Those of charged added O, of two holes and of two trapped electrons moved by up to 0.5. One lone hole spread further there. At the same structures, 16 r²SCAN levels differed in VASP by 0.04 eV, and 47 formation energies by 0.08 (root mean squares; 3 and 6% of that gap). From each method's conduction edge, 27 two-electron levels of added O, and of N, F or Cl in an O's place, lay on average 0.60 eV higher in r²SCAN than in the RPA with G₀W₀'s edge, and 0.42 higher in HSE06 (20 and 14% of G₀W₀'s gap). DD-PBE0's and HISS's differed from the RPA's by 2 and 4% of it (root mean squares).", "lab_check": "No energy or level of this defect in an amorphous film was compared with a measurement, so those and their trends with composition are unchecked. We found no sound measured energy of a peroxide of In, Ga or Zn. In crystals, the enthalpies of making Li₂O₂, SrO₂ and BaO₂ from their metals' oxides and O₂ were compared with measured ones, at 298 K and with r²SCAN's harmonic modes. HSE06's were too high by 0.29 eV for each added O (a root mean square; 49% of their size), which misses our bar of 0.2 eV, DD-PBE0's by 49%, HISS's by 41% and r²SCAN's by 27%. HSE06's changes between metals were off by 17% of the measured changes, within our bar of 50%. In crystalline β-Ga₂O₃ a spin resonance is put down to a hole that traps itself on one O, though that is disputed. r²SCAN's search found none there, which is a miss. HSE06's direct relaxation was added after that, and so doesn't count, but traps one, with its level 0.14 eV (3% of the gap) over the valence edge. HSE06's gap of amorphous InGaZnO₄ is 21% under measured ones, and DD-PBE0's and HISS's are 8 to 9% over.", "cell": {"atoms": "In40 Ga8 Zn24 O96", "side_Å": 12.89, "film's_density_g/cm³": 6.31}, "site": "cell 6, site 166, an O that was chosen for having the largest share of its cell's highest filled level in r²SCAN", "that_O_in_the_perfect_film": {"its_metals_(and_how_many_O_each_has)": "Zn at 1.90 Å (4 O), Zn at 1.94 Å (4 O), Zn at 1.95 Å (4 O), In at 2.64 Å (6 O)", "Bader_charge_e": -1.27, "electron's_potential_energy_over_the_mean_at_O_eV": 0.63, "atoms_within_3.5_Å_of_it_xyz": "O 0.00 0.00 0.00; Zn -0.14 1.85 0.41; Zn 1.71 -0.15 -0.90; Zn -0.78 -1.62 -0.73; In -1.85 -0.01 1.89; O -1.74 -1.99 1.03; O 0.91 1.29 -2.38; O 1.44 2.09 1.53; O 1.65 -2.07 1.45; O -0.11 -0.44 3.12; O -1.41 2.08 2.05; O -1.48 -1.51 -2.53; O 0.41 -3.17 -0.83; O -3.35 0.65 0.62; Ga -0.76 2.02 -2.71; In -0.12 -2.64 2.27; Zn 1.05 1.06 3.15; O -2.41 1.52 -2.03"}, "cell's_gap_eV": {"r²SCAN": 1.07, "HSE06": 2.14, "DD-PBE0": 2.88, "HISS": 3.07, "HSE06, relaxed": 2.16}, "calculated_static_permittivity_in_the_correction": 14.3, "charges": [{"charge": "+2", "starting_structures": "51, of which 3 shared their charge with a band, or had no bond to hold it", "it_is": "a peroxide ion", "bonds": ["O–O at 1.507 Å"], "its_anions": [{"atom": "O", "its_metals_(and_how_many_O_each_has)": "Ga at 1.93 Å (4 O), Zn at 2.18 Å (5 O)", "Bader_charge_e": -0.73}, {"atom": "O", "its_metals_(and_how_many_O_each_has)": "Zn at 2.04 Å (4 O), Zn at 2.07 Å (4 O), Zn at 2.26 Å (4 O)", "Bader_charge_e": -0.69}], "from_the_chosen_site_Å": 1.54, "film's_change": {"furthest_move": "O by 0.80 Å", "move_over_0.5_Å": "2 O and 1 Zn", "bonds_broken": "1 In–O and 1 Zn–O", "bonds_made": "1 Zn–O"}, "atoms_within_3.5_Å_xyz": "O 0.16 0.45 -0.58; O -0.16 -0.45 0.58; Zn -0.55 1.19 1.78; Zn 1.67 -1.27 0.97; Ga -1.37 1.30 -1.40; Zn 2.15 1.27 -0.90; Zn -1.18 -2.46 0.37; O 2.83 0.27 0.64; O -1.41 2.62 0.87; O -2.97 0.70 -0.79; O -1.33 0.16 -2.89; O 1.03 1.20 2.80; O -1.88 -2.27 -1.37", "its_own_atoms'_wavenumbers_cm⁻¹": [814, 506, 379, 348, 220, 184], "formation_energy_eV": {"r²SCAN": 1.91, "HSE06": 2.17, "DD-PBE0": 2.82, "HISS": 3.09, "HSE06, relaxed": 2.22}, "of_which_the_images'_correction_in_r²SCAN_eV": 0.41}, {"charge": "+1", "starting_structures": "11", "atoms_with_at_least_0.1_of_the_hole's_spin": [{"atom": "O", "its_metals_(and_how_many_O_each_has)": "Zn at 1.94 Å (4 O), Zn at 1.97 Å (4 O), Zn at 1.99 Å (5 O)", "Bader_charge_e": -1.0, "spin": 0.47}, {"atom": "O", "its_metals_(and_how_many_O_each_has)": "Ga at 1.85 Å (4 O), Zn at 1.99 Å (5 O), Zn at 2.14 Å (5 O)", "Bader_charge_e": -1.1, "spin": 0.35, "from_the_first_Å": 2.36}], "from_the_chosen_site_Å": 0.18, "film's_change": {"furthest_move": "O by 0.78 Å", "move_over_0.5_Å": "1 O and 1 Zn", "bonds_broken": "1 In–O and 1 Zn–O", "bonds_made": "2 Zn–O"}, "atoms_within_3.5_Å_xyz": "O 0.00 0.00 0.00; Zn 1.88 -0.44 -0.19; Zn -0.86 -1.64 -0.67; Zn -0.15 1.94 0.40; O 0.55 1.65 -1.60; O -1.77 -1.91 1.11; In -2.00 0.05 2.03; O 1.62 -1.91 1.43; O 1.34 2.07 1.64; O -0.21 -0.43 3.18; O -1.57 -1.47 -2.43; O 0.38 -3.16 -0.73; O 3.14 1.07 -0.47; O -1.48 2.10 2.15; Ga -0.96 2.13 -2.55; In -0.17 -2.56 2.36", "formation_energy_eV": {"r²SCAN": 0.91, "HSE06": 1.3, "DD-PBE0": 1.63, "HISS": 1.87, "HSE06, relaxed": 1.3}, "of_which_the_images'_correction_in_r²SCAN_eV": 0.1, "the_hole_as_it_relaxed_in_HSE06_directly,_with_that_method's_lengths_and_spins": {"atoms_with_at_least_0.1_of_the_hole's_spin": [{"atom": "O", "its_metals_(and_how_many_O_each_has)": "Zn at 1.94 Å (4 O), Zn at 1.99 Å (4 O), Zn at 2.02 Å (5 O)", "spin": 0.58}, {"atom": "O", "its_metals_(and_how_many_O_each_has)": "Ga at 1.84 Å (4 O), Zn at 2.01 Å (5 O), Zn at 2.15 Å (5 O)", "spin": 0.33, "from_the_first_Å": 2.26}], "from_the_chosen_site_Å": 0.24, "from_the_other_charges'_forms_Å": {"+2": 1.3}, "film's_change": {"furthest_move": "O by 0.79 Å", "move_over_0.5_Å": "1 O and 1 Zn", "bonds_broken": "1 In–O and 1 Zn–O", "bonds_made": "2 Zn–O"}, "formation_energy_eV": {"HSE06, relaxed": 1.3}}}], "between_the_charges'_forms_in_r²SCAN_Å": {"+2 and +1": 1.4}, "levels_from_the_conduction_edge_eV": {"(+2/0)": {"r²SCAN": -0.96, "HSE06": -1.09, "DD-PBE0": -1.41, "HISS": -1.55, "HSE06, relaxed": -1.11}, "(+2/+1)": {"r²SCAN": -1.01, "HSE06": -0.87, "DD-PBE0": -1.19, "HISS": -1.23, "HSE06, relaxed": -0.92}, "(+1/0)": {"r²SCAN": -0.91, "HSE06": -1.3, "DD-PBE0": -1.63, "HISS": -1.87, "HSE06, relaxed": -1.3}}, "those_levels_over_the_valence_edge_eV": {"(+2/0)": {"r²SCAN": 0.12, "HSE06": 1.05, "DD-PBE0": 1.47, "HISS": 1.53, "HSE06, relaxed": 1.05}, "(+2/+1)": {"r²SCAN": 0.07, "HSE06": 1.26, "DD-PBE0": 1.69, "HISS": 1.85, "HSE06, relaxed": 1.24}, "(+1/0)": {"r²SCAN": 0.17, "HSE06": 0.84, "DD-PBE0": 1.25, "HISS": 1.21, "HSE06, relaxed": 0.86}}, "correlation_energy_U,_the_second_electron's_level_less_the_first's_eV": {"r²SCAN": 0.1, "HSE06": -0.42, "DD-PBE0": -0.44, "HISS": -0.64, "HSE06, relaxed": -0.38}, "note_on_the_runs": "A run of rough relaxations has up to four, with the time of all and the steps of the longest.", "run_times": ["rough r²SCAN relaxations of a search, in our DFT code, 26 runs (168 atoms): 133 to 898 s each on 4 vCPUs (AMD EPYC, Intel Xeon).", "relaxations with a learned potential, and not DFT (168 atoms): 7 s on one shared H100.", "r²SCAN relaxation and single point, in our DFT code, 5 runs (168 atoms): 180 to 570 s each on 8 vCPUs (AMD EPYC, AMD EPYC 9755).", "single points in HSE06, DD-PBE0, HISS, with the search for lower states, in our DFT code, 2 runs (168 atoms): 54 to 114 s each on one H100.", "HSE06 relaxation and single point, in our DFT code, 3 runs (168 atoms): 37 to 50 s each on one H100.", "r²SCAN force constants by finite differences, in our DFT code, 2 runs (168 atoms): 407 to 666 s each on 8 vCPUs (AMD EPYC 9755).", "rough r²SCAN relaxations of a search, in our DFT code (168 atoms): 57 s on 8 vCPUs (AMD EPYC).", "single points in HSE06, DD-PBE0, HISS, with the search for lower states, in our DFT code (168 atoms): 61 s on one H200.", "HSE06 relaxation and single point, in our DFT code (168 atoms): 23 s on one H200.", "single points in r²SCAN, HSE06, DD-PBE0, HISS, with the search for lower states, in our DFT code (168 atoms): 125 s on one H200.", "single points in HSE06, with the search for lower states, in our DFT code (168 atoms): 42 s on one H200."]}